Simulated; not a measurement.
{"formula": "LaAl2Ge2", "space_group": "P-3m1", "property": "surface energy and work function", "of": {"face": "(1 0 -1 0)", "termination": "half a plane of La, with AlGe at 1.24 Å beneath it as cut"}, "method": {"name": "r²SCAN on a slab", "program": "dft", "known_error": "In our r²SCAN tests, work functions were 0.2 eV too low on average and up to 0.7 (37 faces of 16 crystals), and five elements' mean surface energies within 21% of measurement; compounds' are untested."}, "notes": ["The surface stress is rough: in our test on one face of a metal, it went from 0.8 to 1.9 N/m with the mesh and the thickness.", "The cut leaves half of one plane on each side, and a face that ends in a whole plane can have very different values.", "The cut breaks 9.9 La–Al (3.57 Å), 9.9 La–Ge (3.14 Å) and 6.6 Al–Ge (2.56 Å) bonds per nm², besides 3.3 Al–Al (3.13 Å) contacts, for the two new faces together.", "The slab is bare and stoichiometric. A learned potential (PET-OMat) chose its cut and starting positions, from which r²SCAN relaxed it. A reconstruction may have been missed, and no other thickness was tried."], "structure": {"cell": {"a": 4.285, "c": 7.07}, "sites": [["La", "1a", 0, 0, 0], ["Al", "2d", "1/3", "2/3", 0.3644], ["Ge", "2d", "1/3", "2/3", 0.7271]], "relaxed_in": "r²SCAN", "starting_structure": "a measured one from the Crystallography Open Database", "slab": {"atoms": 40, "thickness_A": 14.8, "surface_cell": {"a": 7.07, "b": 8.57, "gamma": 90.0}}}, "values": {"surface_energy_J_per_m2": 1.05, "work_function_eV": 2.8, "tensile_surface_stress_averaged_over_directions_N_per_m": 1.0, "outer_atoms_move_out_from_slab_middle_A": {"La": -0.22}}, "ground_state": {"method": "r²SCAN", "program": "dft", "energy_above_hull_meV_per_atom": 0, "magnetic_order": "none"}, "notes_on_the_results": {"notes": ["Another cut of this face gives 0.97 J/m², as the mean of its two sides."]}, "run_times": {"this_property": ["The learned potential PET-OMat, first guess at the structure, which DFT may not use (5 atoms): 11 s on 4 vCPUs (AMD EPYC).", "The learned potential PET-OMat, screening and relaxations of candidate slabs, 3 runs (at most 112 atoms): from 27 s (1 face) to 2.2 min (12 faces) on 16 vCPUs (AMD EPYC), summing to 3.2 min.", "r²SCAN relaxation in a fixed cell, 4 runs (cell with vacuum): from 6 s (10 atoms, 81 k-points, 5 steps) to 67 s (40 atoms, 30 k-points, 6 steps) on 16 vCPUs, summing to 2.2 min.", "r²SCAN single point, 4 runs: from 22 s (20 atoms, 104 k-points, cell with vacuum) to 29 s (40 atoms, 56 k-points, cell with vacuum) on 16 vCPUs (AMD EPYC), summing to 1.7 min.", "r²SCAN single point, 4 runs: from 18 s (5 atoms, 1,690 k-points) to 77 s (5 atoms, 1,872 k-points) on 4 vCPUs (Intel Xeon), summing to 3.3 min.", "Together these used 2.1 vCPU-hours.", "These runs were for 4 cuts of its faces together."]}}